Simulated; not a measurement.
{"material": "amorphous Ge₂₁As₁₈Se₆₁", "family": "infrared chalcogenide glasses", "design": {"base": "Se", "second": "As", "second_percent": 18, "third": "Ge", "third_percent": 21, "fourth": null, "fourth_percent": 0}, "nominal_atomic_percent": {"As": 18.0, "Ge": 21.0, "Se": 61.0}, "method": "One cell of this glass, which learned potentials quenched from the melt and DFT then relaxed. One cell's values scatter about the glass's. The melts were cooled under a load, which was chosen to bring six trial glasses near their measured densities. So fast a quench leaves more disorder than a real glass has, and the composition may really crystallise or unmix. VASP then calculated the cells in r²SCAN+rVV10 at one k-point, without spin. A cell counts as relaxed if no force is over 0.15 eV/Å. A learned potential proposes how the ions follow a strain or a field, and directions in which it slides are pinned. That can leave one cell's modulus a fifth too high. The moduli are Voigt's averages, an upper bound. Neighbours are counted within 0.4 Å of the sum of their covalent radii but not across four-membered rings, and their means are over the atoms. The mean bond length averages each kind of bond's median. The formation energy is from the elements' crystals and molecules, whose runs had their own cutoff and k-meshes, with no correction. The electrons' responses are plain r²SCAN's. The spectrum is of independent electrons on a finer mesh, with the empty bands raised by HSE06's shift. Tauc's line is fitted where α is 100,000 to 400,000 per cm. The index is at 1550 nm, from that spectrum alone. The index leaves out the defects' absorption, below the Tauc gap or under 0.25 eV in r²SCAN. A nearly gapless cell's index can be a fifth from the others'.", "check_against_measurements": {"summary": "Against measurements on chalcogenide films and glasses, this method's mean error, and its root-mean-square error in a change, were: density 3% low and 4% (32 cases, and 1 with no value); Young's modulus 14% low and 20% (32 cases); index 7% high and 11% (18 cases); dielectric constant κ 4% high and 24% (8 cases, and 2 with no value); Tauc gap 22% low and 29% (27 cases). Over amorphous materials of all sorts, they were 1% high and 2% for 50 bond lengths, and 1% high and 13% for 53 coordination numbers. Between like materials the Tauc gap did no better than predicting no change. There were too few cases to judge dielectric constant κ. No formation energy or thermal conductivity was compared.", "properties": {"density": {"bar": "met", "least_change_taken_as_resolved": "10%"}, "Young's modulus": {"bar": "missed, with an error in a change of 20%, against a bar of 13% and 44% for predicting no change", "least_change_taken_as_resolved": "22%"}, "refractive index": {"bar": "missed, with an error in a change of 11%, against a bar of 3.5% and 22% for predicting no change", "least_change_taken_as_resolved": "13%"}, "mean bond length": {"bar": "missed, with an error in a change of 2.7% among films, against a bar of 2% and 22% for predicting no change", "least_change_taken_as_resolved": "4%"}, "mean coordination number": {"bar": "missed, with an error in a change of 13% (15% among films), against a bar of 10% and 69% for predicting no change", "least_change_taken_as_resolved": "17%"}}, "failed": {"Tauc gap, between like materials": "an error in a change of 29%, against a bar of 9% and 24% for predicting no change"}}, "atoms_in_the_cell": {"As": 18, "Ge": 21, "Se": 61}, "density_g_per_cm3": 4.323, "youngs_modulus_gpa": 16.635, "mean_coordination": 2.58, "mean_bond_length_angstrom": 2.404, "formation_energy_ev_per_atom": -0.146, "bulk_modulus_gpa": 11.918, "shear_modulus_gpa": 6.563, "failures": [], "structure_from_the_learned_potential": {"cubic_cell_side_angstrom": 14.313, "positions_angstrom": {"As": [[11.694, 1.54, 11.829], [10.19, 8.086, 10.404], [4.678, 8.02, 10.646], [9.188, 10.041, 3.322], [6.646, 6.87, 9.62], [0.052, 2.433, 3.839], [8.477, 8.107, 6.6], [8.237, 12.883, 1.195], [2.094, 13.816, 9.495], [4.977, 12.895, 11.298], [3.118, 1.103, 2.401], [6.479, 4.834, 8.019], [9.915, 0.747, 13.424], [13.722, 3.178, 9.688], [3.802, 6.059, 11.878], [11.42, 3.474, 8.73], [0.79, 9.497, 0.321], [11.233, 7.165, 8.304]], "Ge": [[0.029, 5.718, 7.084], [11.67, 3.059, 0.708], [13.806, 5.858, 2.415], [7.431, 13.297, 8.523], [6.725, 10.662, 3.18], [7.967, 3.194, 4.131], [1.28, 10.301, 2.668], [7.701, 1.291, 6.521], [1.758, 5.407, 0.246], [14.268, 8.569, 4.852], [8.158, 4.559, 1.417], [13.196, 0.731, 7.069], [12.679, 8.949, 12.232], [7.78, 10.52, 0.281], [4.111, 2.64, 14.141], [8.583, 12.29, 11.653], [3.624, 6.017, 7.598], [6.001, 5.283, 12.772], [1.031, 11.083, 11.719], [3.849, 11.596, 4.981], [0.735, 12.293, 5.989]], "Se": [[11.085, 0.833, 1.212], [7.442, 8.894, 8.679], [13.449, 12.711, 7.653], [1.883, 0.016, 5.339], [0.754, 1.319, 1.832], [13.755, 10.977, 4.296], [10.673, 9.046, 6.903], [1.75, 4.985, 2.602], [3.015, 11.904, 2.752], [2.063, 8.367, 3.829], [0.895, 14.308, 11.504], [3.967, 0.652, 10.545], [2.116, 3.507, 13.176], [2.523, 11.429, 9.954], [3.761, 0.345, 0.191], [3.295, 7.131, 13.995], [7.432, 1.347, 8.864], [4.17, 13.831, 5.771], [5.626, 6.264, 6.3], [10.431, 12.724, 13.067], [7.532, 13.26, 6.15], [11.188, 1.11, 8.22], [10.311, 3.258, 10.887], [2.104, 5.289, 5.982], [12.705, 4.597, 5.989], [14.197, 8.172, 7.156], [11.601, 6.871, 11.979], [12.768, 10.045, 0.045], [5.567, 11.995, 9.14], [9.367, 8.992, 1.196], [3.124, 8.002, 8.81], [6.47, 13.001, 2.808], [9.624, 2.213, 5.495], [6.046, 2.907, 12.789], [8.506, 5.437, 3.614], [6.436, 6.015, 0.683], [7.017, 14.042, 11.994], [7.67, 10.182, 12.239], [10.032, 4.645, 14.278], [5.751, 9.747, 1.223], [12.402, 3.847, 2.925], [9.371, 12.274, 9.414], [12.577, 7.626, 3.469], [9.972, 12.221, 2.715], [7.654, 2.314, 1.96], [5.592, 10.029, 5.172], [13.038, 0.589, 4.657], [2.069, 11.362, 13.818], [4.326, 4.259, 9.033], [9.309, 5.971, 7.364], [11.525, 10.114, 10.513], [6.065, 2.698, 5.503], [0.633, 2.091, 7.9], [13.543, 12.641, 11.473], [0.597, 8.752, 11.463], [4.174, 3.338, 2.098], [7.893, 6.022, 11.459], [2.369, 10.761, 6.631], [13.145, 2.875, 13.201], [0.288, 5.395, 9.443], [13.816, 6.168, 0.061]]}}, "structure_relaxed_by_dft": {"cubic_cell_side_angstrom": 14.348, "positions_angstrom": {"As": [[11.652, 1.648, 11.864], [10.175, 8.073, 10.439], [4.709, 8.052, 10.637], [9.124, 9.989, 3.214], [6.613, 6.845, 9.563], [0.959, 1.99, 4.507], [8.471, 8.017, 6.679], [8.226, 12.845, 1.081], [2.002, 13.838, 9.54], [4.966, 12.937, 11.201], [3.58, 1.023, 2.355], [6.407, 4.32, 7.491], [9.848, 0.77, 13.417], [13.813, 3.341, 9.883], [3.813, 6.053, 11.819], [11.576, 3.642, 8.757], [0.755, 9.574, 0.434], [11.268, 7.162, 8.322]], "Ge": [[0.046, 5.787, 7.169], [11.554, 3.096, 0.778], [13.691, 5.637, 2.374], [7.457, 13.316, 8.499], [6.65, 10.696, 3.157], [8.134, 3.336, 4.135], [1.156, 10.336, 2.777], [7.909, 1.267, 6.531], [1.684, 5.39, 0.215], [14.144, 8.492, 4.801], [8.089, 4.612, 1.361], [13.347, 0.708, 7.324], [12.683, 8.93, 12.344], [7.657, 10.5, 0.2], [4.117, 2.671, 14.026], [8.539, 12.347, 11.629], [3.689, 6.028, 7.525], [6.003, 5.34, 12.73], [0.982, 11.104, 11.81], [3.773, 11.656, 5.074], [0.716, 12.702, 5.625]], "Se": [[10.994, 0.826, 1.166], [7.509, 8.905, 8.772], [13.735, 12.788, 7.756], [2.574, 0.724, 6.085], [1.166, 1.041, 2.32], [13.567, 10.761, 4.22], [10.686, 8.983, 6.85], [1.63, 4.937, 2.554], [2.877, 11.973, 2.872], [1.954, 8.371, 3.849], [0.811, 14.304, 11.586], [3.906, 0.68, 10.619], [2.052, 3.501, 13.144], [2.539, 11.469, 10.079], [3.844, 0.357, 0.04], [3.194, 7.126, 13.906], [7.506, 1.352, 8.853], [4.554, 13.897, 5.527], [5.664, 6.169, 6.145], [10.413, 12.785, 13.006], [7.838, 13.291, 6.134], [11.287, 1.276, 8.318], [10.314, 3.396, 10.933], [2.085, 5.439, 5.944], [12.835, 4.467, 6.187], [14.146, 8.204, 7.153], [11.61, 6.854, 12.028], [12.736, 10.006, 0.136], [5.49, 12.126, 8.968], [9.222, 8.922, 1.089], [3.199, 7.992, 8.74], [6.501, 13.035, 2.738], [9.762, 2.381, 5.556], [6.067, 2.958, 12.689], [8.486, 5.578, 3.546], [6.262, 5.963, 0.678], [7.03, 14.154, 11.865], [7.509, 10.275, 12.187], [9.873, 4.555, 14.175], [5.619, 9.806, 1.204], [12.304, 3.756, 2.906], [9.366, 12.268, 9.404], [12.496, 7.269, 3.622], [9.968, 12.12, 2.572], [7.727, 2.349, 2.049], [5.581, 10.101, 5.182], [13.252, 0.821, 4.932], [1.876, 11.535, 13.946], [4.372, 4.071, 8.747], [9.293, 5.923, 7.55], [11.462, 10.128, 10.679], [6.137, 2.675, 5.5], [0.734, 2.115, 8.217], [13.519, 12.633, 11.504], [0.557, 8.781, 11.515], [4.278, 3.369, 1.928], [7.843, 6.367, 11.612], [2.257, 11.035, 6.68], [13.08, 2.866, 13.345], [0.436, 5.487, 9.523], [13.789, 6.183, 0.048]]}}, "run_times": ["melt and quench on a learned NEP in LAMMPS, and an anneal on PET-MAD-S 1.6, 6 runs (100 atoms): 1,064 to 1,714 s each on 4 vCPUs (AMD EPYC).", "r²SCAN+rVV10 relaxation in VASP, 6 runs (100 atoms): 919 to 4,750 s each on 16 vCPUs (AMD EPYC).", "r²SCAN response to a field in VASP, 4 runs (100 atoms): 2,030 to 3,486 s each on 16 vCPUs (AMD EPYC).", "r²SCAN+rVV10 force constants in VASP, 4 runs (100 atoms): 647 to 724 s each on 16 vCPUs (AMD EPYC).", "r²SCAN+rVV10 elastic constants in VASP, 6 runs (100 atoms): 1,116 to 1,646 s each on 16 vCPUs (AMD EPYC).", "HSE06 levels in VASP, 4 runs (100 atoms): 194 to 288 s each on 16 vCPUs (AMD EPYC).", "r²SCAN optical spectrum in VASP, 4 runs (100 atoms): 437 to 539 s each on 16 vCPUs (AMD EPYC)."]}